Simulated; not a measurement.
{"material": "HfO2 with Si on 12.5% of the cation sites, with the dopants filling adjacent cation planes in turn, normal to the polar phase's a axis, stress-free", "series": ["HfO2 with 4 Si on cation sites, in a cell of 32 formula units, stress-free: the dopants' arrangement changes", "HfO2 with 4 X on cation sites, in a cell of 32 formula units, with the dopants filling adjacent cation planes in turn, normal to the polar phase's a axis, stress-free: the element X changes"], "method": "Plane-wave PAW DFT in our DFT code, with static nuclei, in a neutral periodic cell of 32 formula units, Hf28Si4O64. Structures were searched with the learned potential PET-MAD, which also proposed the steps, and relaxed on r²SCAN+rVV10's forces at the k-point (¼, ¼, ¼). Values in r²SCAN, PBEsol and LDA are each relaxed again in that functional, on its own lattice, and HSE06's are single points on the r²SCAN+rVV10 structures. Energies, gaps and charges are taken on four k-points that include Γ, after a search for lower electronic states, which also tries spin in the main method, and in the others if the gap is narrow. A gap is between the last filled and the first empty level there, a defect's included. The smooth cutoff is centred at 570 eV, or 510 eV in HSE06. The cell's edges are free and its angles held. The polar phase's long axis is a, its polar and spacer layers alternate along b, and its polar axis is c. Space groups are those of the pure oxides. The starting state was tested for a plateau by relaxing its atoms further, towards 0.001 eV/Å, and then its cell if they moved, and any fall of over 0.5 meV per formula unit was kept. The reversed states and any minimum on a route weren't tested so. Coordinations are Hoppe's effective ones, with their weighted bond lengths. The dopants' and vacancies' sites aren't searched again in the reversed state, so it can differ in energy. Uniform reversal is a climbing elastic band on which the rows of anions along c are held in step, as is the ions' net shift along a and b. The atoms are otherwise free. A barrier is its top over the starting state. That top wasn't tested for a second unstable direction, so a lower way may lie beside it. The polarisation is half the charge that a reversal moves along c, by Berry phases. Those phases, and the images' and the reversed state's energies, are at (¼, ¼, ¼). The steepest slope is the field along c at which the band's own path would run downhill throughout. Nothing is relaxed in a field, so it only estimates the intrinsic coercive field. Real films switch by nuclei and moving walls, at lower fields. The free path holds no atoms, and its barrier depends on the cell's size. It was searched with PET-MAD, on which its way between the saddles rests. The other methods have only the saddle that is highest in the main one.", "known_errors": ["The checks against measurements give mean differences, for r²SCAN+rVV10 unless another method is named. Our marks were set beforehand. A value's is in brackets, and changes between compositions or stresses have to be within 50% of their size, with 80% going the right way.", "The polarisation by the tetragonal route, against spontaneous ones inferred from Y-doped HfO2 films: 12% off on 3 values (mark 20%). This met our marks.", "That polarisation, against √3 times the remanent one of (111) HfO2 films with Ce, Y or Zr: 2.1 times as large on 5 values (mark 20%); the changes are 46% off; 2 of 2 go the right way. This missed our marks. A remanent value counts only the part of a film that is polar and switches.", "The steepest slope of a uniform reversal's energy against its polarisation, on the route where it's least, against the coercive fields along c of (111) HfO2 films with Ce, Y or Zr: 7.7 times as large on 5 values (mark 50%). This missed our marks. Films switch by nuclei and moving walls.", "Barriers have no measured values. Other dopants weren't checked, nor the effects of vacancies or strain.", "VASP's r²SCAN+rVV10 differs by 4% on 22 barriers (of 74 meV per formula unit on average).", "In undoped crystals, on 24 barriers (of 106 meV per formula unit on average), the differences from the RPA are 5% for r²SCAN+rVV10, 7% for r²SCAN, 5% for PBEsol, 9% for LDA and 12% for HSE06.", "The free path is searched twice, the second time harder, and the lower sound one is kept. ", "Our DFT code warns that the Berry phases' mesh is coarse, but 2×2×4 k-points changed 15 polarisations by 0.3% at most.", "Another quasi-random arrangement of the dopants changed 48 uniform barriers by 11% on average, and 37 meV per formula unit at most."], "doubts": ["Some of these results are doubtful; see the notes after them."], "starting_state": {"r²SCAN+rVV10": {"a_b_c_A": [5.177, 4.972, 5.021], "volume_per_cation_site_A3": 32.31, "by_element": {"Si": {"coordination": 5.1, "bond_A": 1.775, "bader_charge_e": 3.29}, "Hf": {"coordination": 6.6, "bond_A": 2.122, "bader_charge_e": 2.73}, "O": {"coordination": 2.9, "bond_A": 2.042, "bader_charge_e": -1.4}}, "mean_anion_shifts_from_fluorite_A": {"tetragonal_along_a": 0.35, "polar_along_c": 0.197, "antipolar_along_c": 0.32}}, "gap_eV": {"r²SCAN+rVV10": 4.55, "HSE06": 5.74}}, "uniform_reversal": {"by the tetragonal structure": {"motion": "The threefold oxygens go back through their fluorite sites, and the same layers end polar.", "no_band_to_a_reversed_state": "In r²SCAN+rVV10 the reversed state relaxed to a structure nearer to the tetragonal phase. It ended 0.42 Å rms from the pure tetragonal phase, with 8 atoms over 0.7 Å from its sites, and 12% of the way to the polar phase."}, "with the layers changing roles": {"motion": "The spacer layers turn polar as the polar ones turn into spacers. Halfway is the Pbcn structure, or the tetragonal one where the antipolar shift vanishes.", "barrier_meV_per_formula_unit": {"r²SCAN+rVV10": 63.4, "PBEsol": 51.7, "HSE06": 31.6}, "HSE06_along_the_band": {"about": "The r²SCAN+rVV10 top is image 4, where the start is 0. HSE06 was run on each inner image whose r²SCAN+rVV10 energy over the start is positive and exceeds 80% of HSE06's at that top, and its highest counts as its top. Its own path wasn't relaxed.", "energy_by_image_meV_per_formula_unit": {"2": 20.1, "3": 31.6, "4": 29.3, "5": 20.4, "6": 7.9, "7": 13.4, "8": 20.6, "9": 26.6, "10": 27.0, "11": 17.7, "the band's end": 16.6}}, "polarisation_uC_per_cm2": {"r²SCAN+rVV10": 36.8, "PBEsol": 37.3, "LDA": 40.0}, "steepest_slope_as_a_field_there_and_back_MV_per_cm": {"r²SCAN+rVV10": [13.8, 16.4], "PBEsol": [19.9, 14.5]}, "reversed_state's_energy_meV_per_formula_unit": {"r²SCAN+rVV10": 22.8, "PBEsol": 21.3, "LDA": 26.5}, "no_field": "In LDA the band takes another way, or is too irregular for one.", "antipolar_shift_near_halfway_A": {"r²SCAN+rVV10": 0.38, "PBEsol": 0.38, "LDA": 0.22}, "r²SCAN+rVV10": {"anions'_mean_travel_against_the_cations_A": 0.387, "effective_charge_of_an_anion_over_that_travel_e": -1.92, "images": {"charge_switched_uC_per_cm2": [0.0, 7.8, 16.6, 25.7, 34.9, 35.8, 39.8, 44.8, 49.9, 57.3, 62.8, 68.5, 73.5], "energy_meV_per_formula_unit": [0.0, 10.7, 34.4, 55.5, 63.5, 56.8, 50.5, 51.2, 51.7, 48.5, 42.7, 28.4, 22.8], "largest_force_left_eV_per_A": 0.07}}, "top": {"r²SCAN+rVV10": {"a_b_c_A": [5.421, 4.9, 5.109], "volume_per_cation_site_A3": 33.93, "by_element": {"Si": {"coordination": 4.9, "bond_A": 1.765, "bader_charge_e": 3.3}, "Hf": {"coordination": 5.8, "bond_A": 2.082, "bader_charge_e": 2.73}, "O": {"coordination": 2.6, "bond_A": 2.012, "bader_charge_e": -1.4}}, "mean_anion_shifts_from_fluorite_A": {"tetragonal_along_a": 0.476, "polar_along_c": 0.023, "antipolar_along_c": 0.353}}, "gap_eV": {"r²SCAN+rVV10": 4.72, "HSE06": 5.89}}}, "across the cation planes": {"motion": "The threefold oxygens go on through a plane of cations, by the Pbcm structure. That moves charge the opposite way to the other two routes.", "no_band_to_a_reversed_state": "In r²SCAN+rVV10 the reversed state distorted past our own limits for counting it as that phase, or changed its variant. It ended 0.28 Å rms from the pure polar phase, with 4 atoms over 0.7 Å from its sites, and 30% of the way to the Pbcn phase."}}, "lowest_free_path_found": {"search": "PET-MAD relaxed 6 paths, towards 1 reversed state. The one that was kept, by its r²SCAN+rVV10 top, began as the route with the layers changing roles, taken as a moving front. It has 4 high summits in PET-MAD, of which r²SCAN+rVV10 refined 1.", "barrier_meV_per_formula_unit": {"r²SCAN+rVV10": 39.2, "r²SCAN": 24.4, "PBEsol": 36.9}, "PET-MAD": {"deepest_well_on_the_way_under_both_polar_states_meV_per_formula_unit": 14}, "r²SCAN+rVV10": {"barrier_eV_per_cell": 1.25, "barrier_over_the_lowest_uniform_one": 0.62, "rows_of_oxygen_at_the_top": {"under a fifth of the way": 0, "on their way": 7, "over four fifths of the way": 9}}, "top": {"r²SCAN+rVV10": {"a_b_c_A": [5.37, 4.911, 5.079], "volume_per_cation_site_A3": 33.49, "by_element": {"Si": {"coordination": 5.2, "bond_A": 1.781, "bader_charge_e": 3.31}, "Hf": {"coordination": 5.9, "bond_A": 2.09, "bader_charge_e": 2.73}, "O": {"coordination": 2.7, "bond_A": 2.022, "bader_charge_e": -1.4}}, "mean_anion_shifts_from_fluorite_A": {"tetragonal_along_a": 0.463, "polar_along_c": -0.104, "antipolar_along_c": 0.337}}, "gap_eV": {"r²SCAN+rVV10": 4.65, "HSE06": 5.81}}}, "r²SCAN+rVV10_structure_at_the_top_with_the_layers_changing_roles": {"cell_A": [[10.841, 0.0, 0.0], [0.0, 9.8, 0.0], [0.0, 0.0, 10.219]], "fractional_positions": {"Si": "0.0375 0.9823 0.0290; 0.0357 0.9718 0.5484; 0.9677 0.2717 0.2648; 0.9603 0.7482 0.7689", "Hf": "0.9813 0.2348 0.7431; 0.0153 0.5157 0.9991; 0.0215 0.5058 0.5157; 0.9693 0.7603 0.2834; 0.2048 0.0197 0.2615; 0.2224 0.9936 0.7718; 0.2612 0.2451 0.9965; 0.2684 0.2471 0.5120; 0.2164 0.4968 0.2571; 0.2275 0.5084 0.7562; 0.2724 0.7512 0.0174; 0.2730 0.7489 0.5017; 0.5164 0.0090 0.0067; 0.5263 0.0036 0.5057; 0.4708 0.2543 0.2549; 0.4773 0.2504 0.7559; 0.5266 0.5001 0.0075; 0.5336 0.4998 0.5088; 0.4760 0.7469 0.2582; 0.4759 0.7444 0.7607; 0.7209 0.0119 0.2554; 0.7204 0.0008 0.7617; 0.7961 0.2352 0.0056; 0.7818 0.2407 0.4931; 0.7383 0.5088 0.2551; 0.7416 0.4901 0.7660; 0.7820 0.7597 0.0171; 0.7752 0.7594 0.5314", "O": "0.1612 0.0956 0.0810; 0.0748 0.1591 0.3108; 0.1557 0.0925 0.5959; 0.1055 0.1428 0.8491; 0.0621 0.3809 0.1738; 0.1749 0.3963 0.4246; 0.0858 0.3834 0.6641; 0.1686 0.4094 0.9228; 0.1555 0.6203 0.1059; 0.0883 0.6299 0.3652; 0.1711 0.6167 0.6018; 0.0743 0.6477 0.8438; 0.0612 0.8953 0.1730; 0.1522 0.9054 0.4388; 0.0576 0.8782 0.6918; 0.1624 0.9013 0.9407; 0.4052 0.1323 0.1084; 0.3316 0.1293 0.3605; 0.4143 0.1285 0.6073; 0.3436 0.1214 0.8589; 0.3195 0.3600 0.1606; 0.4233 0.3607 0.4189; 0.3280 0.3602 0.6683; 0.4200 0.3613 0.9140; 0.4128 0.6296 0.1093; 0.3361 0.6249 0.3568; 0.4172 0.6247 0.6115; 0.3371 0.6297 0.8648; 0.3142 0.8614 0.1797; 0.4233 0.8598 0.4197; 0.3229 0.8567 0.6678; 0.4148 0.8648 0.9148; 0.6624 0.1300 0.1035; 0.5887 0.1310 0.3616; 0.6710 0.1206 0.6061; 0.5868 0.1203 0.8564; 0.5804 0.3967 0.1732; 0.6828 0.3909 0.4139; 0.5887 0.3857 0.6695; 0.6789 0.3838 0.9240; 0.6631 0.6299 0.1126; 0.5925 0.6254 0.3628; 0.6767 0.6130 0.6171; 0.5927 0.6178 0.8587; 0.5692 0.8990 0.1687; 0.6817 0.8973 0.4201; 0.5861 0.8777 0.6577; 0.6691 0.8892 0.9236; 0.9306 0.1009 0.0713; 0.8443 0.1481 0.3272; 0.9315 0.0999 0.5890; 0.8357 0.1358 0.8356; 0.8411 0.3444 0.1720; 0.9334 0.3631 0.4008; 0.8423 0.3640 0.6431; 0.9198 0.3705 0.8972; 0.9054 0.6214 0.1295; 0.8387 0.6353 0.3812; 0.9313 0.6465 0.6297; 0.8512 0.6397 0.8639; 0.8193 0.8549 0.1910; 0.9333 0.8740 0.4601; 0.8318 0.8436 0.7129; 0.9406 0.8681 0.9448"}}, "notes_on_the_results": {"doubts": ["In r²SCAN, the reversed state of the route with the layers changing roles distorted past our own limits for counting it as that phase, or changed its variant. It ended 0.28 Å rms from the pure polar phase, with 3 atoms over 0.7 Å from its sites, and 33% of the way to the Pbcn phase.", "In LDA the band with the layers changing roles settled on another way than in r²SCAN+rVV10, so its top (63.2 meV per formula unit) isn't counted as this route's barrier.", "In LDA no saddle was found near the free path's top, so it has no value there.", "The structure found as the free path's top lies no higher than an end of its path in HSE06 (14.1 meV per formula unit), so it's no top there, and isn't given as a barrier.", "The free path's top lies at 0.68 eV a cell in PET-MAD and 1.26 in r²SCAN+rVV10, where an atom has moved 0.22 Å from the path. So the search is a poor guide here, and it wasn't tested that this saddle still joins the two states."]}, "run_times": ["tighter r²SCAN+rVV10 relaxations of the phases in our DFT code, 5 runs (96 atoms): 73 to 290 s each on 8 vCPUs (AMD EPYC, Intel Xeon).", "one route's r²SCAN+rVV10 relaxations and elastic bands in our DFT code, with starts and steps from PET-MAD, 3 runs (96 atoms): 388 to 2,385 s each on 8 vCPUs (AMD EPYC, Intel Xeon).", "a search for paths with PET-MAD, and its r²SCAN+rVV10 saddles in our DFT code, 2 runs (96 atoms): 576 to 672 s each on 16 vCPUs (AMD EPYC, Intel Xeon).", "r²SCAN+rVV10 single points in our DFT code, with a search for lower electronic states and Bader charges (96 atoms): 804 s on 16 vCPUs (Intel Xeon).", "the phases, bands and saddle relaxed again in r²SCAN, in our DFT code, with steps from PET-MAD (96 atoms): 848 s on 8 vCPUs (AMD EPYC).", "tighter r²SCAN relaxations of the phases in our DFT code (96 atoms): 262 s on 8 vCPUs (AMD EPYC).", "r²SCAN single points in our DFT code, with a search for lower electronic states (96 atoms): 297 s on 16 vCPUs (AMD EPYC).", "the phases, bands and saddle relaxed again in PBEsol, in our DFT code, with steps from PET-MAD (96 atoms): 1,044 s on 8 vCPUs (Intel Xeon).", "tighter PBEsol relaxations of the phases in our DFT code (96 atoms): 238 s on 8 vCPUs (Intel Xeon).", "PBEsol single points in our DFT code, with a search for lower electronic states (96 atoms): 140 s on 16 vCPUs (Intel Xeon).", "the phases, bands and saddle relaxed again in LDA, in our DFT code, with steps from PET-MAD (96 atoms): 3,595 s on 8 vCPUs (AMD EPYC).", "tighter LDA relaxations of the phases in our DFT code (96 atoms): 497 s on 8 vCPUs (Intel Xeon).", "LDA single points in our DFT code, with a search for lower electronic states (96 atoms): 58 s on 16 vCPUs (Intel Xeon).", "HSE06 single points in our DFT code, with a search for lower electronic states (96 atoms): 2,245 s on 16 vCPUs (AMD EPYC).", "r²SCAN+rVV10 single points in our DFT code, with a search for lower electronic states and Berry phases (96 atoms): 868 s on 16 vCPUs (AMD EPYC 9755).", "PBEsol single points in our DFT code, with a search for lower electronic states and Berry phases (96 atoms): 130 s on 16 vCPUs (Intel Xeon).", "LDA single points in our DFT code, with a search for lower electronic states and Berry phases (96 atoms): 337 s on 16 vCPUs (Intel Xeon).", "HSE06 single points in our DFT code, with a search for lower electronic states, 2 runs (96 atoms): 14 to 85 s each on one H100."]}